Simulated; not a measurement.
{"material": "amorphous SiO₂/largely crystalline HfO₂ with an oxide layer of 75% Ac and 25% Y", "family": "dipole layers between amorphous silica and largely crystalline hafnia", "design": {"dopant": "Y", "codopant": "Ac", "share": 75}, "added_cations_1e14_per_cm2": {"Ac": 5.44, "Y": 1.81}, "method": "Learned potentials made this structure. NEP89 quenched the two films, and PET-MAD relaxed them, and then, with every mass set to 25 u, melted the middle of the stack at 5000 K, held it at 3200 K for 4.5 ps, cooled it to 1400 K in 9 ps and then to 100 K, and relaxed it. r²SCAN at 500 eV (PAW, Γ point, dipole correction) then relaxed it for up to 12 steps, towards 0.12 eV/Å. Atoms tagged 0 stayed where the potentials put them, and those tagged 2 moved as one body. The undoped stacks' and crystalline oxides' values were calculated beforehand in the DFT code, with the same PAW files. A threshold shift is the vacuum step of a blank, which is the same stack with a layer of HfO₂, less this stack's.", "check_against_measurements": "This method missed its check: for six elements, differences between mean shifts were 0.32 V off, where 0.25 was allowed and predicting no change gives 0.44. That supports a large change's direction, and not its size. The other quantities are unchecked. No measured shift was compared for Ac. Measured with Y alone, in other stacks: −0.14 V for 0.1 nm of its oxide, and −0.22 V for 0.7 nm (Zheng et al., IEEE Transactions on Electron Devices, 2022).", "limits": "There is no silicon channel, gate metal or fixed charge, and the layer was put at the interface by hand. The potentials have no explicit long-range electrostatics. PET-MAD's energies favour large dipoles more than r²SCAN's do, so it probably exaggerates differences between layers. The slab's free faces can set its gap. The melt's height is fixed by an assumed volume for each oxide, which the added thickness mostly repeats.", "note": "This is one small glass. Its step scatters from glass to glass by 0.6 to 1.2 V, depending on the layer, so only the mean of many is a prediction. A state's shares are as the DFT code divides it among the atoms, and another division would give other shares.", "zero_of_the_shifts": "The blank only adds HfO₂ to HfO₂, which should shift nothing, yet its vacuum step lies 0.26 ± 0.05 V from that of the stack with no layer, for an unknown cause. So the zero of these shifts is unsure by about that much, and those from the blank were mostly more negative than the measured ones.", "threshold_shift_of_all_cells_V": {"mean": -0.555, "standard_error": 0.07, "cells": 128, "mean_from_the_stack_with_no_layer": -0.291}, "r2SCAN": {"vacuum_step_hafnia_less_silica_eV": -1.19, "slab_gap_eV": 3.505, "highest_filled_state_shares": {"O": 0.89, "Si": 0.0, "Hf": 0.01, "Y": 0.03, "Ac": 0.07}, "lowest_empty_state_shares": {"O": 0.4, "Si": 0.0, "Hf": 0.59, "Y": 0.0, "Ac": 0.0}, "threshold_shift_V": 0.214, "largest_force_left_eV_per_angstrom": 0.093, "dopants": {"Ac": {"effective_coordination_number": 4.98, "oxygen_bond_angstrom": 2.494, "share_of_its_oxygens_on_Si": 0.23, "share_of_its_oxygens_on_Hf": 0.55}, "Y": {"effective_coordination_number": 4.65, "oxygen_bond_angstrom": 2.18, "share_of_its_oxygens_on_Si": 0.3, "share_of_its_oxygens_on_Hf": 0.4}}, "Si_O_Si_bridges": 45, "oxygens_on_one_Si": 6, "O_O_bonds": 0}, "structure_from_the_learned_potentials": {"cell_angstrom": [10.5, 10.5, 30.0], "elements": "O O O O O O Si O Si Si Si O O O O O Si Si Si O O O O O O Si Si Si O O O Si O O O O Si O O O O Si O O O O Si Si O O Si Si O O Si O O O O O Si Si Si Si O O O Si O O O Si O O Hf O O Hf O Hf O O O Hf O Hf O O O O Hf O Hf Hf Hf Hf O O O O O O Hf O O O Hf O Hf O O O O Hf O O Hf Hf O O O Hf O O Hf O Hf O O O Hf Hf O O O Hf Hf O O O O Hf O O O O O O Y O O O Ac O Ac Ac Y O O Ac Ac O Ac O", "tags": "10111001101101000101001001100010000101111001000010001111001111100101010121112212222122111221211121121122211112112222121221122112211122122111222111111111111111111111", "positions_angstrom": [[7.798, 2.295, 10.265], [5.072, 6.774, 6.585], [5.436, 6.344, 10.181], [8.137, 4.152, 11.914], [1.54, 5.715, 12.528], [7.881, 7.636, 6.248], [1.552, 8.604, 6.591], [7.253, 8.136, 11.003], [3.973, 5.75, 9.93], [4.148, 9.952, 6.423], [7.821, 9.625, 11.152], [3.114, 6.872, 10.756], [2.979, 3.093, 6.493], [4.347, 4.44, 13.39], [3.766, 5.393, 8.315], [9.77, 1.144, 8.68], [4.413, 2.364, 6.724], [6.948, 0.559, 13.585], [8.202, 1.289, 9.084], [3.777, 4.35, 10.693], [1.189, 4.68, 8.074], [5.832, 3.13, 6.416], [1.121, 8.297, 12.074], [2.469, 7.542, 7.455], [9.342, 5.638, 5.527], [1.604, 6.847, 11.381], [2.854, 0.855, 11.949], [9.357, 4.074, 5.974], [6.7, 7.83, 8.44], [0.802, 9.751, 7.454], [0.813, 6.772, 9.98], [0.252, 5.694, 8.935], [4.373, 0.968, 5.876], [9.897, 6.681, 7.935], [2.63, 5.498, 5.992], [7.881, 5.935, 9.908], [3.447, 0.871, 8.877], [9.339, 9.629, 11.859], [0.578, 9.698, 9.898], [5.669, 2.909, 11.716], [9.424, 6.236, 12.212], [7.42, 2.819, 6.696], [1.883, 1.278, 8.694], [3.933, 9.585, 15.659], [0.444, 3.66, 5.886], [4.423, 2.023, 8.312], [1.805, 4.212, 6.618], [0.62, 0.262, 8.694], [3.041, 2.44, 12.232], [3.784, 10.035, 8.016], [9.432, 7.019, 6.395], [6.34, 7.835, 6.862], [7.681, 2.0, 13.101], [9.987, 4.683, 10.011], [6.793, 7.097, 9.854], [3.552, 0.548, 10.494], [8.34, 2.939, 5.288], [7.462, 1.465, 7.629], [5.532, 0.924, 14.28], [1.23, 0.496, 11.995], [4.206, 3.583, 12.051], [8.874, 5.347, 11.017], [4.002, 0.373, 14.709], [3.541, 6.37, 7.04], [8.438, 3.956, 7.372], [7.835, 10.322, 9.703], [2.795, 9.296, 5.718], [7.264, 2.8, 11.71], [5.598, 9.187, 6.298], [6.767, 10.36, 12.126], [0.24, 7.899, 5.851], [0.444, 9.662, 11.477], [7.936, 3.137, 22.694], [1.678, 1.207, 20.25], [0.08, 6.678, 20.376], [8.042, 7.615, 17.21], [7.936, 10.138, 22.695], [4.098, 1.383, 23.191], [6.774, 1.576, 20.444], [1.432, 6.632, 24.286], [7.98, 1.385, 24.651], [10.464, 6.634, 22.892], [10.464, 3.134, 22.894], [8.377, 2.922, 20.565], [2.727, 4.883, 24.662], [1.433, 3.132, 24.287], [7.855, 10.29, 18.024], [10.38, 9.828, 18.88], [8.295, 2.814, 18.604], [7.98, 4.884, 24.649], [6.687, 3.131, 24.281], [1.618, 8.202, 20.542], [9.35, 4.883, 23.179], [1.229, 3.418, 20.099], [5.063, 3.304, 20.523], [5.768, 10.07, 20.755], [0.286, 1.382, 24.707], [10.442, 7.169, 18.491], [5.08, 2.602, 18.493], [5.54, 1.382, 24.712], [5.055, 10.471, 18.928], [2.27, 0.891, 17.566], [1.433, 10.131, 24.287], [0.286, 4.884, 24.708], [2.686, 6.636, 22.705], [6.821, 4.402, 20.612], [1.584, 2.494, 16.411], [8.42, 6.494, 19.746], [3.412, 1.257, 19.117], [10.462, 10.132, 22.896], [9.616, 8.458, 21.043], [4.355, 1.345, 21.084], [5.211, 10.132, 22.899], [6.687, 6.631, 24.28], [2.727, 1.386, 24.664], [5.54, 8.381, 24.712], [3.353, 6.886, 20.177], [9.35, 1.383, 23.179], [9.611, 1.414, 21.063], [2.685, 3.137, 22.704], [7.937, 6.636, 22.694], [6.743, 6.49, 20.723], [4.262, 5.04, 21.138], [2.728, 8.385, 24.661], [4.099, 8.382, 23.19], [7.03, 8.632, 20.195], [8.698, 8.565, 18.827], [5.54, 4.882, 24.712], [7.979, 8.384, 24.649], [7.06, 1.932, 16.363], [0.59, 10.023, 20.68], [6.777, 1.466, 18.248], [0.286, 8.381, 24.709], [5.211, 3.132, 22.899], [6.725, 5.121, 16.821], [6.687, 10.131, 24.281], [9.35, 8.382, 23.179], [1.72, 5.469, 20.186], [3.241, 7.497, 18.337], [4.417, 8.495, 21.09], [5.211, 6.631, 22.898], [4.098, 4.882, 23.191], [2.685, 10.138, 22.705], [9.848, 4.495, 20.801], [10.266, 9.457, 15.831], [3.144, 3.228, 19.683], [5.345, 6.535, 19.387], [3.297, 1.742, 15.311], [2.75, 5.856, 14.461], [10.41, 2.107, 15.525], [7.903, 10.162, 14.488], [3.435, 0.012, 13.189], [10.321, 3.996, 13.649], [1.72, 4.113, 15.228], [5.505, 7.332, 17.109], [8.914, 5.194, 17.419], [8.944, 0.553, 16.17], [1.307, 7.296, 15.173], [0.826, 3.347, 18.185], [1.714, 8.824, 17.018], [5.433, 3.66, 15.617], [4.314, 5.806, 15.869], [9.658, 7.757, 14.333], [9.372, 5.407, 15.075]]}, "structure_after_r2SCAN": {"cell_angstrom": [10.5, 10.5, 30.0], "elements": "O O O O O O Si O Si Si Si O O O O O Si Si Si O O O O O O Si Si Si O O O Si O O O O Si O O O O Si O O O O Si Si O O Si Si O O Si O O O O O Si Si Si Si O O O Si O O O Si O O Hf O O Hf O Hf O O O Hf O Hf O O O O Hf O Hf Hf Hf Hf O O O O O O Hf O O O Hf O Hf O O O O Hf O O Hf Hf O O O Hf O O Hf O Hf O O O Hf Hf O O O Hf Hf O O O O Hf O O O O O O Y O O O Ac O Ac Ac Y O O Ac Ac O Ac O", "tags": "10111001101101000101001001100010000101111001000010001111001111100101010121112212222122111221211121121122211112112222121221122112211122122111222111111111111111111111", "positions_angstrom": [[7.86, 2.386, 10.186], [5.072, 6.774, 6.585], [5.558, 6.222, 10.16], [8.114, 4.275, 11.875], [1.761, 5.794, 12.469], [7.881, 7.636, 6.248], [1.552, 8.604, 6.591], [7.247, 8.155, 11.002], [4.051, 5.742, 9.911], [4.148, 9.952, 6.423], [7.877, 9.617, 11.161], [3.233, 6.942, 10.655], [2.979, 3.093, 6.493], [4.526, 4.497, 13.283], [3.766, 5.393, 8.315], [9.77, 1.144, 8.68], [4.413, 2.364, 6.724], [7.192, 0.645, 13.528], [8.202, 1.289, 9.084], [3.814, 4.343, 10.651], [1.189, 4.68, 8.074], [5.832, 3.13, 6.416], [1.253, 8.334, 12.008], [2.469, 7.542, 7.455], [9.342, 5.638, 5.527], [1.728, 6.898, 11.305], [2.95, 0.889, 11.95], [9.357, 4.074, 5.974], [6.7, 7.83, 8.44], [0.802, 9.751, 7.454], [0.904, 6.769, 9.926], [0.252, 5.694, 8.935], [4.373, 0.968, 5.876], [9.897, 6.681, 7.935], [2.63, 5.498, 5.992], [8.036, 6.044, 9.864], [3.447, 0.871, 8.877], [9.417, 9.626, 11.82], [0.633, 9.707, 9.888], [5.742, 2.873, 11.646], [9.598, 6.293, 12.167], [7.42, 2.819, 6.696], [1.883, 1.278, 8.694], [4.359, 9.777, 15.582], [0.444, 3.66, 5.886], [4.423, 2.023, 8.312], [1.805, 4.212, 6.618], [0.62, 0.262, 8.694], [3.094, 2.487, 12.195], [3.784, 10.035, 8.016], [9.432, 7.019, 6.395], [6.34, 7.835, 6.862], [7.913, 2.031, 12.935], [10.04, 4.682, 10.027], [6.848, 7.098, 9.852], [3.594, 0.555, 10.478], [8.34, 2.939, 5.288], [7.462, 1.465, 7.629], [5.819, 1.113, 14.223], [1.332, 0.492, 12.016], [4.303, 3.592, 12.003], [8.95, 5.416, 11.026], [4.31, 0.556, 14.625], [3.541, 6.37, 7.04], [8.438, 3.956, 7.372], [7.844, 10.339, 9.72], [2.795, 9.296, 5.718], [7.344, 2.875, 11.642], [5.598, 9.187, 6.298], [6.853, 10.354, 12.15], [0.24, 7.899, 5.851], [0.526, 9.684, 11.465], [8.74, 3.473, 22.472], [2.392, 1.501, 20.143], [0.739, 6.99, 20.153], [8.667, 7.885, 16.94], [8.739, 10.474, 22.473], [4.901, 1.719, 22.97], [7.476, 1.883, 20.244], [2.236, 6.968, 24.065], [8.783, 1.721, 24.43], [11.268, 6.97, 22.671], [11.267, 3.47, 22.673], [9.044, 3.235, 20.334], [3.53, 5.219, 24.441], [2.236, 3.468, 24.065], [8.444, 10.566, 17.808], [10.967, 10.15, 18.68], [8.922, 3.089, 18.383], [8.783, 5.221, 24.428], [7.49, 3.468, 24.059], [2.313, 8.544, 20.275], [10.153, 5.219, 22.957], [1.884, 3.707, 20.004], [5.737, 3.631, 20.278], [6.461, 10.383, 20.51], [1.09, 1.719, 24.486], [11.073, 7.474, 18.282], [5.715, 2.906, 18.279], [6.344, 1.718, 24.491], [5.715, 10.791, 18.718], [2.844, 1.182, 17.48], [2.236, 10.468, 24.066], [1.089, 5.22, 24.487], [3.49, 6.972, 22.484], [7.51, 4.719, 20.364], [2.02, 2.727, 16.315], [9.075, 6.83, 19.555], [4.057, 1.578, 18.934], [11.266, 10.468, 22.674], [10.333, 8.768, 20.861], [5.078, 1.687, 20.877], [6.014, 10.469, 22.678], [7.49, 6.968, 24.059], [3.531, 1.722, 24.442], [6.343, 8.718, 24.49], [4.015, 7.191, 19.966], [10.153, 1.719, 22.958], [10.366, 1.8, 20.848], [3.488, 3.473, 22.482], [8.741, 6.973, 22.472], [7.388, 6.817, 20.533], [4.997, 5.379, 20.922], [3.531, 8.721, 24.439], [4.902, 8.718, 22.968], [7.73, 8.954, 20.001], [9.323, 8.83, 18.558], [6.343, 5.218, 24.49], [8.782, 8.72, 24.427], [7.586, 2.199, 16.144], [1.249, 10.336, 20.43], [7.406, 1.758, 18.028], [1.089, 8.718, 24.487], [6.014, 3.469, 22.678], [7.167, 5.394, 16.726], [7.49, 10.468, 24.06], [10.154, 8.719, 22.957], [2.386, 5.778, 20.054], [3.845, 7.656, 18.112], [5.134, 8.817, 20.883], [6.015, 6.968, 22.676], [4.901, 5.218, 22.969], [3.488, 10.475, 22.483], [10.504, 4.849, 20.648], [10.747, 9.702, 15.683], [3.791, 3.554, 19.485], [6.033, 6.912, 19.19], [3.612, 1.934, 15.158], [3.12, 6.075, 14.34], [10.866, 2.332, 15.395], [8.182, 10.265, 14.406], [3.655, 0.108, 13.16], [10.712, 4.091, 13.518], [2.158, 4.342, 15.197], [6.038, 7.636, 16.84], [9.412, 5.398, 17.301], [9.414, 0.762, 15.893], [1.708, 7.466, 15.098], [1.368, 3.6, 18.138], [2.222, 9.054, 16.875], [5.824, 3.928, 15.539], [4.842, 6.146, 15.527], [9.995, 7.866, 14.369], [9.779, 5.504, 14.964]]}, "run_times": ["melt and quench of 2 cells with the learned potential PET-MAD, 64 runs (164 atoms): 2,298 to 8,428 s each on 4 vCPUs (AMD EPYC, Intel Xeon).", "r²SCAN relaxation, 128 runs (164 atoms): 363 to 3,059 s each on 16 vCPUs (AMD EPYC, Intel Xeon).", "HSE06 single point, 4 runs (164 atoms): 1,008 to 1,417 s each on 16 vCPUs (AMD EPYC, Intel Xeon)."]}